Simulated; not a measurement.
{"formula": "Mn2Fe3", "space_group": "C2/c", "property": "plasma frequency and Fermi velocity", "method": {"name": "r²SCAN", "program": "The DFT code and BoltzTraP2 26.3.1", "known_error": "In our tests on 28 metals, its plasma frequencies missed the measured ones by 13% in the median and were mostly too high, most of all in the magnets Fe and FeSn, at 1.7 and 2.6 times the measured."}, "notes": ["BoltzTraP2 interpolated the bands from 8621 irreducible k-points. The sums over the Fermi surface are at 300 K, without spin–orbit coupling. The plasma frequency is Drude's, unscreened. All electrons are taken to have one mean free path λ, which isn't calculated. Correlations that make electrons heavier are left out.", "These are the figures of the magnetic order that is given, and can change much with that order.", "The remaining notes are on the crystal's structure and ground state.", "r²SCAN puts the magnetic metals Cr, Fe and Co too low in energy beside many of their compounds, so one that has been made can seem unstable, most of all where that element is among its competing phases.", "r²SCAN can give a metal moments that are too large, or that the real one lacks, and can choose the wrong order.", "r²SCAN's large moments on Mn made several metals' volumes over 5% too large in our tests."], "values": {"plasma_frequency_eV": 5.32, "rms_fermi_velocity_1e5_m_per_s": 5.01, "resistivity_times_mean_free_path_1e-16_ohm_m2": 12.3, "lowest_plasma_frequency_eV": 5.16, "highest_plasma_frequency_eV": 5.4, "resistivity_times_mean_free_path_along_best_axis_1e-16_ohm_m2": 11.5, "resistivity_times_mean_free_path_along_worst_axis_1e-16_ohm_m2": 13.4, "spin_polarisation_of_current_percent": 83}, "structure": {"cell": {"a": 9.131, "b": 4.805, "c": 6.607, "beta": 113.64}, "sites": [["Mn", "8f", 0.1019, 0.1466, 0.4534], ["Fe", "4e", 0, 0.6301, 0.25], ["Fe", "8f", 0.1953, 0.3584, 0.1444]], "relaxed_in": "r²SCAN", "starting_structure": "a calculated one from the Alexandria database"}, "ground_state": {"method": "r²SCAN", "program": "dft", "energy_above_hull_meV_per_atom": 175, "magnetic_order": "ferromagnetic"}, "notes_on_the_results": {"notes": ["The plasma frequency is 5.40 eV at 20° from the normal to the bc plane, 5.38 along b and 5.16 at 20° from c, with a root mean square of 5.32.", "The resistivity times λ is 11.5 × 10⁻¹⁶ Ω m² along b, 12.1 at 19° from the normal to the bc plane and 13.4 at 19° from c, with a harmonic mean of 12.3.", "The mean plasma frequency is 5.09 eV for the majority spin and 1.54 eV for the minority spin, which add in squares. In these sums the two spins have 0.15 and 0.42 states per eV and atom, with root-mean-square velocities of 9.31 and 1.69 × 10⁵ m/s. With one relaxation time, the current's spin polarisation is 83%, in favour of the majority spin.", "The remaining notes are on the crystal's structure and ground state.", "Another structure of this formula, one built by analogy with a form of Fe₃Ni₂, in space group P4/mmm, lies 48 meV per atom below the crystal."]}, "run_times": {"this_property": ["r²SCAN single point with band energies, 44 runs (10 atoms, 700 k-points, spin-polarised): from 33 s to 84 s (both of those: bands at 359 k-points) on 16 vCPUs (AMD EPYC), summing to 34 min.", "BoltzTraP2, band interpolation and Boltzmann transport, 3 runs (10 atoms): from 29 s (14 bands, 152 irreducible k-points) to 36 s (15 bands, 432 irreducible k-points) on 4 vCPUs (AMD EPYC), summing to 95 s.", "BoltzTraP2, band interpolation and Boltzmann transport, 2 runs (10 atoms, 15 bands): 50 s (3,290 irreducible k-points) and 4.3 min (8,621 irreducible k-points) on 32 vCPUs.", "Together these used 12 vCPU-hours."]}}